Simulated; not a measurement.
{"material": "amorphous SiO₂/largely crystalline HfO₂ with an oxide layer of 50% Ca and 50% Pr", "family": "dipole layers between amorphous silica and largely crystalline hafnia", "design": {"dopant": "Pr", "codopant": "Ca", "share": 50}, "added_cations_1e14_per_cm2": {"Ca": 3.63, "Pr": 3.63}, "method": "Learned potentials made this structure. NEP89 quenched the two films, and PET-MAD relaxed them, and then, with every mass set to 25 u, melted the middle of the stack at 5000 K, held it at 3200 K for 4.5 ps, cooled it to 1400 K in 9 ps and then to 100 K, and relaxed it. r²SCAN in our DFT code at 500 eV (PAW, Γ point, dipole correction) then relaxed it for up to 12 steps, towards 0.12 eV/Å. Atoms tagged 0 stayed where the potentials put them, and those tagged 2 moved as one body. The undoped stacks' and crystalline oxides' values were calculated beforehand in our DFT code, with the same PAW files. A threshold shift is the vacuum step of a blank, which is the same stack with a layer of HfO₂, less this stack's. The learned potential is poor for open 4f shells, so it melted La in place of Pr, and only the DFT relaxation tells the two apart. There Pr is trivalent, with its 4f electrons held in the core, so their levels are left out of the gap.", "check_against_measurements": "This method missed its check: for six elements, differences between mean shifts were 0.32 V off, where 0.25 was allowed and predicting no change gives 0.44. That supports a large change's direction, and not its size. The other quantities are unchecked. No measured shift was compared for Ca. No measured shift was compared for Pr.", "limits": "There is no silicon channel, gate metal or fixed charge, and the layer was put at the interface by hand. The potentials have no explicit long-range electrostatics. PET-MAD's energies favour large dipoles more than r²SCAN's do, so it probably exaggerates differences between layers. The slab's free faces can set its gap. The melt's height is fixed by an assumed volume for each oxide, which the added thickness mostly repeats.", "note": "This is one small glass. Its step scatters from glass to glass by 0.6 to 1.2 V, depending on the layer, so only the mean of many is a prediction. A state's shares are as our DFT code divides it among the atoms, and another division would give other shares.", "caution": "Some of these results are doubtful; see the notes after them.", "zero_of_the_shifts": "The blank only adds HfO₂ to HfO₂, which should shift nothing, yet its vacuum step lies 0.26 ± 0.05 V from that of the stack with no layer, for an unknown cause. So the zero of these shifts is unsure by about that much, and those from the blank were mostly more negative than the measured ones.", "threshold_shift_of_all_cells_V": {"mean": -0.807, "standard_error": 0.086, "cells": 125, "mean_from_the_stack_with_no_layer": -0.549}, "r2SCAN": {"vacuum_step_hafnia_less_silica_eV": -0.459, "slab_gap_eV": 4.034, "highest_filled_state_shares": {"O": 0.96, "Si": 0.0, "Hf": 0.03, "Pr": 0.01, "Ca": 0.0}, "lowest_empty_state_shares": {"O": 0.4, "Si": 0.0, "Hf": 0.6, "Pr": 0.0, "Ca": 0.0}, "threshold_shift_V": -0.557, "largest_force_left_eV_per_angstrom": 0.156, "dopants": {"Ca": {"effective_coordination_number": 5.13, "oxygen_bond_angstrom": 2.334, "share_of_its_oxygens_on_Si": 0.79, "share_of_its_oxygens_on_Hf": 0.26}, "Pr": {"effective_coordination_number": 5.32, "oxygen_bond_angstrom": 2.425, "share_of_its_oxygens_on_Si": 0.37, "share_of_its_oxygens_on_Hf": 0.74}}, "Si_O_Si_bridges": 42, "oxygens_on_one_Si": 12, "O_O_bonds": 0}, "structure_from_the_learned_potentials": {"cell_angstrom": [10.5, 10.5, 29.0], "elements": "O Si O O O Si Si Si Si O O Si O O O O Si O O O O O O Si O Si O O O O O Si O O O O Si O O Si O O Si O Si Si O O O Si Si Si Si O Si Si O Si O O O Si Si O O O O O O O O O O Hf O O O Hf Hf Hf O O O Hf O O O O Hf Hf Hf Hf O Hf Hf O O O O O Hf Hf O O O Hf Hf Hf O O O O O O O Hf O O O O O O O Hf O O Hf Hf Hf O O Hf O O O O Hf O O O O O O Hf O Pr Ca Ca Pr O O O O O Pr O Ca O Pr Ca O O", "tags": "100111011111110000011000110101110111101010111000010100011101000001110001222211122121211111112122112221212221222211121112211212122111221122112212111111111111111111", "positions_angstrom": [[3.341, 8.708, 11.632], [4.524, 10.298, 5.909], [1.972, 4.996, 6.455], [3.158, 10.493, 9.808], [4.096, 6.534, 10.289], [1.96, 1.558, 12.923], [3.104, 3.962, 7.026], [10.096, 6.723, 12.185], [4.618, 7.898, 10.98], [1.108, 8.861, 10.059], [10.383, 5.067, 12.335], [8.807, 0.382, 14.066], [8.692, 1.726, 15.089], [7.706, 2.42, 10.193], [4.598, 0.019, 7.547], [3.506, 0.895, 5.246], [0.924, 6.164, 6.921], [7.426, 4.479, 6.303], [9.435, 8.549, 8.619], [6.991, 4.742, 10.929], [5.783, 8.003, 12.068], [1.912, 10.171, 6.851], [0.801, 6.593, 8.49], [9.848, 1.529, 6.254], [1.697, 0.154, 12.069], [5.74, 4.413, 11.99], [3.828, 8.836, 5.685], [6.634, 0.16, 11.433], [4.62, 3.964, 6.358], [1.964, 4.934, 10.636], [4.463, 4.127, 10.973], [0.123, 7.733, 9.423], [3.237, 8.404, 8.204], [5.798, 7.651, 15.81], [5.44, 1.49, 14.912], [1.31, 2.78, 12.059], [2.237, 9.675, 10.895], [7.57, 10.186, 7.503], [3.617, 1.688, 13.032], [2.565, 8.672, 6.73], [0.914, 7.471, 12.592], [9.697, 3.078, 6.66], [4.729, 2.527, 13.918], [2.411, 4.849, 13.17], [2.837, 4.828, 14.705], [2.15, 1.126, 6.129], [9.974, 0.565, 7.567], [9.91, 5.659, 6.537], [6.497, 2.114, 6.89], [3.481, 5.031, 10.052], [7.138, 0.727, 6.319], [7.916, 1.025, 11.077], [8.919, 4.444, 7.008], [8.658, 4.427, 8.627], [4.135, 9.626, 8.832], [7.377, 3.926, 9.572], [5.234, 8.825, 9.721], [1.353, 4.408, 12.039], [6.092, 4.233, 8.505], [7.367, 10.163, 14.472], [2.488, 2.455, 7.025], [8.942, 10.105, 8.385], [6.124, 3.7, 6.961], [1.508, 7.546, 6.247], [8.492, 1.073, 5.474], [8.706, 7.275, 12.767], [8.724, 0.053, 9.945], [9.759, 6.999, 10.559], [3.309, 4.565, 8.491], [6.03, 0.002, 5.373], [0.724, 1.404, 5.397], [1.388, 1.507, 14.401], [3.52, 2.738, 21.936], [5.27, 3.855, 22.217], [0.023, 5.265, 21.735], [5.263, 5.226, 23.686], [1.93, 9.12, 20.149], [6.919, 10.088, 19.222], [6.932, 6.522, 19.745], [7.022, 1.272, 23.327], [7.02, 0.015, 21.745], [0.182, 5.11, 18.043], [1.768, 10.475, 23.699], [6.925, 2.985, 19.022], [7.017, 7.989, 21.928], [5.097, 9.268, 20.075], [5.668, 1.302, 19.562], [3.446, 10.313, 18.014], [4.58, 9.052, 16.47], [3.708, 0.904, 19.628], [0.104, 9.794, 19.403], [0.141, 6.171, 19.731], [3.508, 5.266, 21.735], [7.033, 1.236, 16.219], [8.773, 3.853, 22.22], [8.766, 5.228, 23.687], [6.143, 10.177, 17.181], [4.055, 3.706, 14.83], [8.775, 10.476, 23.697], [5.27, 10.476, 23.7], [5.267, 9.106, 22.227], [3.553, 4.584, 19.515], [3.517, 0.014, 21.743], [8.807, 6.466, 20.258], [0.022, 2.738, 21.938], [3.513, 6.517, 23.321], [1.77, 3.856, 22.224], [0.156, 2.928, 19.191], [0.021, 0.016, 21.739], [0.016, 7.99, 21.931], [5.274, 2.418, 23.746], [1.762, 7.669, 23.75], [7.153, 8.115, 18.578], [6.992, 5.046, 18.462], [10.412, 10.082, 17.446], [3.521, 1.269, 23.327], [4.839, 6.505, 19.769], [2.228, 6.397, 19.328], [8.734, 9.608, 20.099], [1.772, 2.418, 23.754], [5.268, 7.666, 23.749], [3.384, 7.767, 17.492], [0.744, 7.314, 15.976], [7.015, 6.519, 23.316], [8.218, 5.901, 15.734], [7.012, 5.264, 21.731], [3.538, 8.002, 19.473], [8.768, 9.106, 22.223], [0.022, 1.267, 23.327], [9.962, 9.85, 14.535], [8.844, 0.964, 12.466], [2.032, 6.195, 17.034], [7.024, 2.74, 21.933], [8.763, 7.668, 23.748], [7.858, 1.194, 18.26], [3.277, 2.617, 18.877], [1.766, 9.106, 22.224], [3.515, 7.989, 21.936], [5.35, 3.839, 20.137], [6.582, 3.037, 16.98], [1.766, 5.226, 23.697], [8.771, 2.419, 23.754], [1.038, 1.156, 19.388], [0.016, 6.52, 23.32], [3.694, 4.984, 17.613], [1.534, 0.966, 16.632], [1.495, 8.718, 14.196], [7.732, 8.493, 11.009], [9.24, 8.13, 16.585], [5.841, 2.977, 12.811], [1.559, 4.063, 20.138], [1.571, 4.518, 15.692], [0.001, 7.854, 18.696], [3.356, 6.21, 15.33], [5.722, 5.385, 16.411], [0.025, 2.6, 17.275], [5.31, 10.191, 13.221], [3.58, 9.633, 14.936], [9.696, 4.197, 15.806], [6.892, 7.08, 13.912], [8.803, 3.342, 19.926], [5.658, 5.472, 13.155]]}, "structure_after_r2SCAN": {"cell_angstrom": [10.5, 10.5, 29.0], "elements": "O Si O O O Si Si Si Si O O Si O O O O Si O O O O O O Si O Si O O O O O Si O O O O Si O O Si O O Si O Si Si O O O Si Si Si Si O Si Si O Si O O O Si Si O O O O O O O O O O Hf O O O Hf Hf Hf O O O Hf O O O O Hf Hf Hf Hf O Hf Hf O O O O O Hf Hf O O O Hf Hf Hf O O O O O O O Hf O O O O O O O Hf O O Hf Hf Hf O O Hf O O O O Hf O O O O O O Hf O Pr Ca Ca Pr O O O O O Pr O Ca O Pr Ca O O", "tags": "100111011111110000011000110101110111101010111000010100011101000001110001222211122121211111112122112221212221222211121112211212122111221122112212111111111111111111", "positions_angstrom": [[3.344, 8.716, 11.569], [4.524, 10.298, 5.909], [1.972, 4.996, 6.455], [3.14, 10.502, 9.773], [3.984, 6.519, 10.248], [1.812, 1.547, 12.727], [3.104, 3.962, 7.026], [10.075, 6.658, 12.102], [4.583, 7.853, 10.906], [1.096, 8.833, 10.005], [10.244, 4.98, 12.213], [8.773, 0.428, 13.954], [8.554, 1.765, 14.928], [7.645, 2.406, 10.127], [4.598, 0.019, 7.547], [3.506, 0.895, 5.246], [0.924, 6.164, 6.921], [7.426, 4.479, 6.303], [9.435, 8.549, 8.619], [6.926, 4.718, 10.923], [5.789, 7.898, 11.944], [1.912, 10.171, 6.851], [0.801, 6.593, 8.49], [9.848, 1.529, 6.254], [1.564, 0.074, 11.981], [5.629, 4.35, 11.924], [3.828, 8.836, 5.685], [6.6, 0.106, 11.359], [4.62, 3.964, 6.358], [1.809, 4.891, 10.464], [4.366, 4.103, 10.904], [0.097, 7.709, 9.415], [3.237, 8.404, 8.204], [5.531, 7.65, 15.419], [5.319, 1.323, 14.624], [1.1, 2.652, 11.739], [2.216, 9.655, 10.827], [7.57, 10.186, 7.503], [3.464, 1.657, 12.759], [2.565, 8.672, 6.73], [0.971, 7.305, 12.377], [9.697, 3.078, 6.66], [4.575, 2.401, 13.709], [2.326, 4.591, 12.89], [2.615, 4.65, 14.449], [2.15, 1.126, 6.129], [9.974, 0.565, 7.567], [9.91, 5.659, 6.537], [6.497, 2.114, 6.89], [3.372, 5.021, 10.032], [7.138, 0.727, 6.319], [7.848, 1.024, 11.016], [8.919, 4.444, 7.008], [8.658, 4.427, 8.627], [4.135, 9.626, 8.832], [7.358, 3.928, 9.56], [5.229, 8.79, 9.674], [1.179, 4.277, 11.819], [6.092, 4.233, 8.505], [7.432, 10.062, 14.408], [2.488, 2.455, 7.025], [8.942, 10.105, 8.385], [6.124, 3.7, 6.961], [1.508, 7.546, 6.247], [8.492, 1.073, 5.474], [8.776, 7.312, 12.794], [8.711, 0.06, 9.925], [9.665, 6.973, 10.503], [3.309, 4.565, 8.491], [6.03, 0.002, 5.373], [0.724, 1.404, 5.397], [1.261, 1.653, 14.2], [2.822, 2.694, 21.531], [4.572, 3.81, 21.812], [-0.675, 5.22, 21.33], [4.565, 5.181, 23.281], [1.271, 8.98, 19.753], [6.259, 10.054, 18.921], [6.263, 6.465, 19.415], [6.325, 1.227, 22.922], [6.323, -0.03, 21.34], [-0.309, 5.368, 17.299], [1.071, 10.431, 23.294], [6.297, 2.971, 18.679], [6.32, 7.944, 21.523], [4.349, 9.327, 19.693], [5.016, 1.284, 19.113], [2.808, 10.319, 17.536], [4.291, 8.94, 16.2], [3.053, 0.801, 19.21], [-0.57, 9.633, 19.035], [-0.506, 6.029, 19.161], [2.81, 5.221, 21.331], [6.846, 1.174, 16.042], [8.076, 3.809, 21.815], [8.069, 5.184, 23.282], [5.729, 10.212, 16.867], [3.862, 3.551, 14.65], [8.078, 10.431, 23.292], [4.573, 10.432, 23.295], [4.57, 9.062, 21.822], [2.894, 4.457, 19.098], [2.819, -0.03, 21.338], [8.192, 6.427, 19.737], [-0.675, 2.694, 21.533], [2.816, 6.472, 22.916], [1.073, 3.811, 21.819], [-0.532, 2.603, 19.069], [-0.676, -0.028, 21.334], [-0.682, 7.946, 21.526], [4.576, 2.374, 23.342], [1.065, 7.624, 23.346], [6.219, 8.098, 18.307], [6.289, 5.008, 18.116], [9.667, 10.121, 17.137], [2.824, 1.225, 22.922], [4.197, 6.45, 19.577], [1.612, 6.294, 18.867], [8.061, 9.47, 19.73], [1.075, 2.374, 23.349], [4.57, 7.622, 23.344], [3.02, 7.685, 17.162], [0.601, 7.45, 15.532], [6.317, 6.474, 22.911], [7.848, 5.818, 15.396], [6.315, 5.22, 21.326], [2.926, 7.878, 19.144], [8.07, 9.062, 21.818], [-0.676, 1.223, 22.922], [10.027, 9.994, 14.372], [8.777, 1.018, 12.382], [1.634, 6.15, 16.622], [6.326, 2.695, 21.528], [8.066, 7.624, 23.343], [7.397, 1.196, 18.103], [2.588, 2.531, 18.461], [1.068, 9.062, 21.819], [2.818, 7.945, 21.532], [4.667, 3.768, 19.752], [6.251, 2.982, 16.609], [1.069, 5.182, 23.293], [8.074, 2.375, 23.349], [0.528, 0.939, 19.097], [-0.682, 6.476, 22.916], [3.272, 4.923, 17.275], [0.946, 0.955, 16.4], [1.476, 8.732, 13.886], [7.733, 8.518, 10.965], [9.03, 8.111, 16.006], [5.746, 2.897, 12.676], [0.778, 3.987, 19.674], [1.252, 4.438, 15.31], [-0.594, 7.8, 18.242], [3.111, 6.071, 14.991], [5.34, 5.307, 15.981], [-0.472, 2.668, 17.16], [5.25, 10.009, 13.154], [3.463, 9.551, 14.593], [9.374, 4.139, 15.445], [6.816, 6.938, 13.724], [8.133, 3.386, 19.614], [5.483, 5.364, 13.124]]}, "notes_on_the_results": {"known_limit": "Where our DFT code holds a lanthanide's 4f shell in the core, it uses pslibrary's PAW files with an added f projector. That projector was set by agreement with VASP, so a repeat in VASP isn't wholly independent. "}, "run_times": ["melt and quench of 2 cells with the learned potential PET-MAD, 64 runs (162 atoms): 2,072 to 5,404 s each on 4 vCPUs (AMD EPYC, Intel Xeon).", "r²SCAN relaxation in our DFT code, 126 runs (162 atoms): 146 to 1,388 s each on 16 vCPUs (AMD EPYC, Intel Xeon).", "HSE06 single point in our DFT code, 4 runs (162 atoms): 453 to 1,267 s each on 16 vCPUs (AMD EPYC, Intel Xeon)."]}